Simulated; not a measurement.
{"material": "amorphous Si₉₅Ca₅ oxynitride with 52% N", "nominal_atomic_percent": {"Ca": 1.96, "N": 31.59, "O": 29.16, "Si": 37.29}, "how_its_cells_were_made": "The learned potential PET-MAD-S 1.6 cooled 6 melts of about 102 atoms (starting temperature 3900 to 4200 K) at 86 to 92 K/ps, with its pressure corrected to DFT's, to 45% of their starting temperature, and then to 300 K in a few ps. VASP, in r²SCAN+rVV10 without spin, then relaxed each glass's atoms and volume at 0 K. Springs kept the hot anions from pairing. So fast a quench leaves more disorder than a real glass has, and the composition may really crystallise or unmix.", "cell": "Number 3 of 6. One cell's values scatter about the glass's.", "atoms_in_the_cell": {"Ca": 2, "N": 32, "O": 28, "Si": 37}, "structure": {"method": "A learned potential's quench, last relaxed in r²SCAN+rVV10 by our DFT code.", "cubic_cell_side_angstrom": 10.662, "positions_angstrom": {"Ca": [[6.27, 0.59, 7.57], [4.36, 4.23, 6.29]], "N": [[5.02, 9.3, 0.78], [7.81, 8.0, 6.87], [0.66, 0.22, 4.18], [9.75, 2.54, 3.84], [5.94, 9.6, 3.23], [3.67, 5.63, 8.4], [7.69, 9.8, 0.29], [8.65, 9.32, 4.51], [8.9, 2.43, 0.99], [0.94, 6.79, 8.65], [8.28, 0.98, 8.99], [4.56, 6.13, 0.0], [6.0, 4.95, 2.25], [0.1, 1.85, 7.58], [8.73, 5.02, 2.61], [10.27, 0.09, 10.53], [1.91, 7.01, 2.08], [3.1, 9.65, 2.69], [4.41, 1.33, 1.95], [6.48, 7.72, 9.5], [4.56, 3.26, 4.12], [1.2, 4.46, 7.99], [4.7, 0.76, 9.6], [2.1, 8.42, 4.55], [1.93, 4.97, 10.62], [6.92, 7.42, 1.82], [10.56, 8.17, 6.42], [4.43, 7.17, 2.86], [2.54, 10.53, 10.19], [3.41, 0.7, 4.69], [9.25, 8.55, 8.98], [7.38, 3.05, 3.59]], "O": [[9.15, 0.24, 2.45], [3.15, 0.34, 7.42], [6.46, 2.16, 0.31], [8.35, 2.32, 6.41], [9.98, 4.83, 10.07], [4.93, 2.09, 6.67], [7.6, 5.44, 0.19], [0.63, 1.57, 1.83], [10.65, 6.52, 4.24], [5.29, 7.16, 7.2], [0.96, 8.49, 0.14], [6.11, 9.56, 5.85], [3.99, 8.49, 9.08], [7.88, 3.49, 9.2], [3.41, 4.84, 2.07], [0.69, 4.69, 2.44], [6.36, 7.28, 4.67], [9.0, 10.48, 6.84], [2.37, 2.35, 8.94], [10.04, 6.81, 1.54], [0.09, 8.94, 2.64], [2.0, 6.33, 6.1], [2.07, 2.57, 3.5], [4.23, 3.38, 10.45], [7.26, 0.89, 4.75], [8.3, 5.98, 8.4], [2.48, 2.73, 6.39], [0.91, 9.55, 8.47]], "Si": [[8.27, 2.17, 4.78], [8.77, 3.28, 2.56], [2.25, 10.13, 4.15], [7.9, 7.57, 8.52], [7.44, 5.78, 1.74], [4.08, 9.74, 10.13], [3.51, 1.42, 6.24], [8.44, 4.94, 9.61], [0.64, 1.81, 3.45], [2.07, 5.91, 7.66], [0.11, 8.18, 8.17], [2.94, 7.97, 3.05], [8.82, 10.07, 9.82], [7.89, 2.2, 10.22], [4.87, 1.93, 0.28], [5.95, 7.86, 3.17], [0.56, 7.9, 1.54], [5.89, 3.66, 3.28], [0.95, 7.37, 5.31], [4.66, 10.23, 2.19], [0.72, 5.24, 9.45], [4.86, 7.06, 9.0], [3.58, 4.86, 10.02], [9.93, 9.98, 3.51], [10.21, 5.79, 2.83], [9.91, 1.04, 1.21], [6.29, 7.92, 6.18], [1.37, 2.81, 7.68], [9.25, 1.33, 7.49], [3.09, 0.93, 8.96], [1.94, 5.33, 1.62], [6.63, 8.57, 0.42], [4.63, 5.88, 1.7], [3.62, 2.01, 3.47], [1.0, 9.92, 10.05], [7.01, 10.02, 4.47], [9.05, 8.98, 6.17]]}}, "density": {"method": "The volume that VASP's r²SCAN+rVV10 gave after the learned potential's quench.", "known_error": "It was 4% from the measured density (root mean square) in 45 oxide glasses and dense films.", "g_per_cm3": 2.76}, "thermal_conductivity": {"method": "Calculated by the harmonic theory of Allen and Feldman, in r²SCAN+rVV10 without spin, by our plane-wave PAW DFT code. That relaxed the cell's atoms again at its volume, to 0.003 eV/Å, and found its force constants by perturbation theory, at 500 eV and Γ. They were interpolated to 4×4×4 wavevectors, with the long-ranged forces of the Born charges. A mode's diffusivity sums its couplings to the others by the heat flux, and we gave that sum's delta function a Gaussian's standard deviation of 1.7 meV, which is four spacings of the lower half of the modes. The modes have Bose–Einstein statistics, and the structure is frozen at every temperature. Anharmonicity, the long free paths of sound waves, any electrons' heat and a film's interfaces are left out.", "known_error": "It usually reads low, and it failed its check on films. For about 55 bulk oxide glasses at room temperature, it gave a median 0.8 of the measured value, and 0.65 to 1.1 for eight in ten. About a quarter of those were measured as diffusivities, which we multiplied by our own heat capacities. For 19 oxide and nitride films the median was 0.8 too, but that range was 0.5 to 1.6, and it predicted the changes between one laboratory's films no better than assuming none. In–Zn and In–Ga–Zn oxides read 0.45 to 0.75, and no oxide of Hf or Zr could be checked. Other temperatures are nearly unchecked, and the cold values can be much lower still, as Si₃N₄'s was at 100 K.", "at_300_k_w_per_m_k": 1.1, "along_x_y_and_z_at_300_k_w_per_m_k": [1.11, 1.04, 1.14], "by_temperature_w_per_m_k": {"100 K": 0.436, "150 K": 0.674, "200 K": 0.856, "250 K": 0.992, "300 K": 1.1, "400 K": 1.24, "500 K": 1.33, "600 K": 1.38}}, "dielectric_response": {"method": "Perturbation theory in r²SCAN+rVV10 by our DFT code, on a shifted 2×2×2 mesh, with the ions' part from the harmonic modes at Γ. One soft mode can dominate that part in a cell.", "known_error": "These weren't themselves checked against measurements. In 356 oxide cells both constants were a median 2% above those of a method in VASP, whose static constant erred by about 25% against measured oxides. That one was 1.6 to 1.8 times too high for five of nine films with much La or Zr, and only 0.4 to 0.6 of the four highest measured constants, those of Nb₂O₅, SrTa₂O₆, LaLuO₃ and a bismuth borate.", "electronic_dielectric_constant": 3.2, "static_dielectric_constant": 7.09, "mean_born_charges_e": {"Ca": 2.49, "N": -2.24, "O": -1.86, "Si": 3.21}}, "run_times": ["r²SCAN+rVV10 relaxation, perturbation theory with a field and Allen–Feldman sums in our DFT code (99 atoms): 266 s on 16 vCPUs (AMD EPYC)."]}